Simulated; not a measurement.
{"formula": "CrTiSe4", "space_group": "P2/m", "property": "magnetic moments under pressure", "method": {"name": "r²SCAN+rVV10, from cells of slightly less and more volume with the shape and atoms relaxed, at 0 K", "program": "dft", "known_error": "In our tests of r²SCAN on three strongly magnetic metals, the net moment's fall with pressure was within 12% of the measured one in two of them, but three times too small in YFe₂, and in 29 crystals whose d ln m/d ln V was 1 or more, another meta-GGA found no magnetic order in half, and typically differed by a factor of two in the rest."}, "notes": ["Its molecules, chains or layers are only weakly bound to one another, so the modulus, and any slope per GPa, is rough.", "The remaining notes are on the crystal's structure and ground state.", "Without a U, r²SCAN+rVV10 can turn an insulating sulfide or selenide with moments into a metal, as r²SCAN did GaV₄S₈ in our tests, though most such metals had no gap in HSE06 either.", "r²SCAN+rVV10 can give a metal moments that are too large, or that the real one lacks, and can choose the wrong order."], "caution": "The crystal's structure or ground state is in some doubt; see the notes after the results.", "structure": {"cell": {"a": 5.936, "b": 3.517, "c": 6.569, "beta": 107.88}, "sites": [["Cr", "1a", 0, 0, 0], ["Ti", "1e", 0.5, 0.5, 0], ["Se", "2m", 0.2486, 0, 0.7532], ["Se", "2n", 0.242, 0.5, 0.242]], "relaxed_in": "r²SCAN+rVV10", "starting_structure": "a calculated one from the Alexandria database"}, "values": {"log_moment_slope_with_log_volume": 0.29, "hydrostatic_bulk_modulus_GPa": 30.9}, "ground_state": {"method": "r²SCAN+rVV10", "program": "dft", "energy_above_hull_meV_per_atom": 35, "magnetic_order": "ferromagnetic"}, "notes_on_the_results": {"notes": ["With 2% less and more volume (steps of 0.02 in ln V), and the shape and atoms relaxed, in the same magnetic order, the pressure changes by +0.70 and −0.53 GPa, which is a bulk modulus of 30.9 GPa. Each 1% of volume changes a by 0.11%, b by 0.10% and c by 0.73%, and the angles too.", "The integral of the spin density's size, which is 0.60 μB per atom, changes by −0.58% when squeezed and by +0.59% when stretched, so d ln m/d ln V is 0.29. The net moment changes by +0.013 and −0.016 μB per formula unit.", "The remaining notes are on the crystal's structure and ground state.", "Another structure of this formula, one from Alexandria in space group P2/m too but with its atoms arranged differently, lies 10 meV per atom below the crystal."]}, "run_times": {"this_property": ["r²SCAN+rVV10 relaxation in a fixed cell, 9 runs (6 atoms, 672 k-points, spin-polarised): from 13 s (1 step) to 70 s (4 steps) on 16 vCPUs, summing to 5.4 min."]}}